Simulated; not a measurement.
{"formula": "Hf4Pt3Au", "space_group": "Pm", "property": "relaxed structure and formation energy", "method": {"name": "r²SCAN", "program": "our DFT code", "known_error": "On alloys and other crystals with few anions or none in our tests, it missed measured formation enthalpies by 0.05 eV per atom and volumes by 1.5% on average. Its competing phases and elements may have used any of our builds. Put on one zero, their energies agreed within 0.13 meV per atom in nine of ten, but about one magnetic run in fifty ended in another state."}, "notes": ["A learned potential took the relaxation's first steps, and DFT finished it. No distortion of lower symmetry was looked for, except any that an order of spins or orbitals brings, so the crystal may be unstable against one.", "The values with spin–orbit coupling rest on a further run, with no atom moved. All the others leave it out. In our tests on six compounds, our DFT code and VASP differed by 0.01 eV per atom on average in the coupling's effect on the formation energy.", "The hull is built from a list of measured and predicted phases of these elements, in the same method. Most of those were relaxed by a learned potential and then loosely by DFT, which in a few left the potential's cell as it was.", "In our tests the cohesive energies of 22 transition metals missed by 0.4 eV per atom on average, and a compound carries its elements' errors in proportion.", "The states at the Fermi level are averaged over about 0.1 eV.", "A label such as Hf1 counts that element's sites, in the structure's order.", "The formation energy is relative to hcp Hf, fcc Pt and fcc Au.", "Our list of phases has no other structure of this formula, so none was compared."], "structure": {"cell": {"a": 5.467, "b": 4.36, "c": 6.361, "beta": 89.91}, "sites": [["Hf", "1a", 0, 0, 0], ["Hf", "1a", 0.2304, 0, 0.5175], ["Hf", "1b", 0.5138, 0.5, 0.1551], ["Hf", "1b", 0.7135, 0.5, 0.6594], ["Pt", "1a", 0.5239, 0, 0.8813], ["Pt", "1a", 0.7053, 0, 0.3772], ["Pt", "1b", 0.1976, 0.5, 0.7904], ["Au", "1b", 0.0281, 0.5, 0.2895]], "relaxed_in": "r²SCAN", "before_relaxation": {"source": "a guess, made by putting other elements into another crystal's structure, and relaxing or resizing it with learned potentials", "space_group": "Pm", "cell": {"a": 5.464, "b": 4.359, "c": 6.356, "beta": 90.03}, "sites": [["Hf", "1a", 0, 0, 0], ["Hf", "1a", 0.233, 0, 0.516], ["Hf", "1b", 0.5065, 0.5, 0.1543], ["Hf", "1b", 0.7162, 0.5, 0.6596], ["Pt", "1a", 0.5262, 0, 0.8803], ["Pt", "1a", 0.7018, 0, 0.3739], ["Pt", "1b", 0.1943, 0.5, 0.7902], ["Au", "1b", 0.0243, 0.5, 0.2917]]}}, "values": {"formation_energy_eV_per_atom": -1.036, "energy_above_hull_meV_per_atom": 26, "cohesive_energy_eV_per_atom": 6.78, "band_gap_eV": 0.0, "states_at_fermi_level_per_eV_per_atom": 0.5, "unenhanced_sommerfeld_coefficient_mJ_per_K2_per_mol_of_atoms": 1.18, "density_g_per_cm3": 16.38, "volume_Å3_per_atom": 18.95, "magnetic_order": "none", "formation_energy_with_spin_orbit_eV_per_atom": -1.053, "band_gap_with_spin_orbit_eV": 0.0, "states_at_fermi_level_with_spin_orbit_per_eV_per_atom": 0.47, "dimensions_of_bonding": 3, "is_polar": true, "nearest_neighbours_Å": {"Hf–Pt": 2.71, "Hf–Au": 2.79}, "neighbours": {"Hf1 and Hf2": "5 Pt at 2.71 to 3.01 Å, 2 Au at 2.84 to 2.86 Å and 8 Hf at 3.32 to 3.69 Å", "Hf3": "2 Au at 2.79 and 2.94 Å, 5 Pt (2 at 2.79, 2 at 2.80 and 1 at 2.90 Å) and 8 Hf at 3.33 to 3.69 Å", "Hf4": "6 Pt at 2.78 to 2.94 Å, 1 Au at 2.91 Å and 8 Hf at 3.33 to 3.68 Å", "Pt1": "7 Hf at 2.71 to 2.96 Å and 4 Pt (2 at 2.88, 1 at 3.31 and 1 at 3.36 Å)", "Pt2": "7 Hf at 2.74 to 3.01 Å, 2 Au at 2.86 Å and 2 Pt at 3.31 and 3.36 Å", "Pt3": "7 Hf at 2.77 to 2.94 Å, 2 Pt at 2.88 Å and 2 Au at 3.31 and 3.32 Å", "Au": "7 Hf at 2.79 to 2.94 Å and 4 Pt (2 at 2.86, 1 at 3.31 and 1 at 3.32 Å)"}, "lowest_mixture_of_other_formulas": [{"formula": "HfPt", "space_group": "Cmcm", "share_of_atoms": 0.75, "formation_energy_eV_per_atom": -1.221, "structure_is_from": "the Materials Project"}, {"formula": "HfAu", "space_group": "P4/nmm", "share_of_atoms": 0.25, "formation_energy_eV_per_atom": -0.584, "structure_is_from": "the Materials Project"}], "energy_above_that_mixture_meV_per_atom": 26}, "notes_on_the_results": {"notes": ["The relaxed crystal is itself among the listed phases, one built by analogy with a form of Gd₄Pt₃Au.", "No lower state came from starting with parallel spins."]}, "run_times": {"relaxation_and_ground_state": ["The learned potential PET-MAD, first guess at the structure, which DFT may not use (8 atoms): 9 s on 4 vCPUs (AMD EPYC).", "Our DFT code, r²SCAN single point, 4 runs (8 atoms): from 29 s (224 k-points, light settings) to 60 s (224 k-points, spin-polarised, light settings) on 4 vCPUs (AMD EPYC), summing to 2.9 min.", "Our DFT code, r²SCAN single point (8 atoms, 560 k-points): 20 s on 16 vCPUs (AMD EPYC).", "Our DFT code, r²SCAN relaxation (8 atoms, 240 k-points, 5 steps): 19 s on 16 vCPUs (AMD EPYC).", "Our DFT code, r²SCAN single point with band energies (8 atoms, 294 k-points, bands at 420 k-points): 26 s on 16 vCPUs (AMD EPYC).", "Our DFT code, r²SCAN single point with density of states (8 atoms, 160 k-points, 1,280-point k-mesh for the density of states): 28 s on 16 vCPUs (AMD EPYC).", "Our DFT code, r²SCAN+SOC single point with density of states (8 atoms, 160 k-points, 1,280-point k-mesh for the density of states): 77 s on 16 vCPUs (AMD EPYC).", "Together these used 57 vCPU-minutes."]}}